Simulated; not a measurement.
{"formula": "InHfTaO6", "space_group": "P-31c", "property": "orbital make-up of the electronic states", "method": {"name": "r²SCAN, with Löwdin's projections of the states", "program": "our DFT code", "known_error": "In our tests on 61 crystals, our DFT code and VASP agreed within 0.05 eV on a centre and 1 point on a share nine times in ten, but another choice of orbitals often changes a share by 10 to 60% of itself, and typically moves a centre by 0.1 eV, or by 0.3 for an early metal's d and 0.7 for a metal's p."}, "notes": ["Our DFT code projects the states on free atoms' orbitals, made orthogonal by Löwdin's method, and our own script averages over energy, so counts and shares are approximate.", "A shell's centre is the mean energy of the middle 80% of its filled states, over all its element's atoms, and its marks are the means around their 10% and 90% points. Its count includes its share of the bonds, so a formally empty shell has one too.", "What a shell has below the lowest energy that is counted, as in the 2s bands of N, O and F, is left out, so its count can be short.", "Energies are from the valence-band top, and states are counted down to −12 eV, or −17 for In 5s. A shell may have gaps between its marks, so its centre is a mean and needn't be a level. Weight in a distant band can pull a mark far out, and the centre too.", "The shares of the highest filled and the lowest empty state are means over any states that are degenerate with them. Those within 0.3 eV can differ, since a flatter band nearby can outweigh that state.", "The rest of the states lies in shells that aren't named, such as most elements' outer s, or in no orbital, as between the atoms. Most metals' empty p shells aren't projected on, so their neighbours' counts and shares take in part of that weight.", "These states are calculated without spin–orbit coupling, which would split Hf 5d, In 5p and Ta 5d.", "The remaining notes are on the crystal's structure and ground state.", "In a wide-gap oxide of Ti, V, Nb, Ta, Mo or W, the gap in r²SCAN is typically 0 to 15% below the measured edge of absorption, by our tests."], "structure": {"cell": {"a": 5.307, "c": 9.105}, "sites": [["In", "2b", 0, 0, 0], ["Hf", "2c", "1/3", "2/3", 0.25], ["Ta", "2d", "2/3", "1/3", 0.25], ["O", "12i", 0.013, 0.3541, 0.6331]], "relaxed_in": "r²SCAN", "starting_structure": "a calculated one from the Alexandria database"}, "values": {"filled_shells": {"In 5s": {"electrons_per_atom": 0.5, "centre_eV": -5.01, "lower_mark_eV": -5.7, "upper_mark_eV": -2.5}, "In 5p": {"electrons_per_atom": 0.7, "centre_eV": -3.5, "lower_mark_eV": -4.6, "upper_mark_eV": -1.4}, "Hf 5d": {"electrons_per_atom": 1.7, "centre_eV": -3.04, "lower_mark_eV": -4.8, "upper_mark_eV": -1.2}, "Ta 5d": {"electrons_per_atom": 2.3, "centre_eV": -3.5, "lower_mark_eV": -4.9, "upper_mark_eV": -1.8}, "O 2p": {"electrons_per_atom": 4.9, "centre_eV": -2.14, "lower_mark_eV": -4.4, "upper_mark_eV": -0.4}}, "shares_within_0.3_eV_of_the_valence_band_top_percent": {"O 2p": 96, "Hf 5d": 1, "Ta 5d": 1, "the rest": 2}, "shares_within_0.3_eV_of_the_conduction_band_bottom_percent": {"Ta 5d": 37, "In 5s": 31, "O 2p": 13, "Hf 5d": 10, "In 5p": 4, "the rest": 6}, "shares_of_the_highest_filled_state_percent": {"O 2p": 98, "the rest": 2}, "shares_of_the_lowest_empty_state_percent": {"Ta 5d": 35, "In 5s": 35, "O 2p": 11, "Hf 5d": 9, "In 5p": 5, "the rest": 5}}, "ground_state": {"method": "r²SCAN", "program": "our DFT code", "energy_above_hull_meV_per_atom": 98, "magnetic_order": "none"}, "run_times": {"this_property": ["Our DFT code, r²SCAN single point with density of states (18 atoms, 108 k-points, 864-point k-mesh for the density of states): 17 s on 16 vCPUs (AMD EPYC)."]}}